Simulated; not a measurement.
{"formula": "Pd8BAs2", "space_group": "C2/m", "property": "orbital make-up of the electronic states", "method": {"name": "r²SCAN, with Löwdin's projections of the states", "program": "our DFT code", "known_error": "In our tests on 61 crystals, our DFT code and VASP agreed within 0.05 eV on a centre and 1 point on a share nine times in ten, but another choice of orbitals often changes a share by 10 to 60% of itself, and typically moves a centre by 0.1 eV, or by 0.3 for an early metal's d and 0.7 for a metal's p."}, "notes": ["Our DFT code projects the states on free atoms' orbitals, made orthogonal by Löwdin's method, and our own script averages over energy, so counts and shares are approximate.", "A shell's centre is the mean energy of the middle 80% of its filled states, over all its element's atoms, and its marks are the means around their 10% and 90% points. Its count includes its share of the bonds, so a formally empty shell has one too.", "Energies are from the Fermi level, and states are counted down to −12 eV, or −17 for B 2p, As 4s and As 4p. A shell may have gaps between its marks, so its centre is a mean and needn't be a level. Weight in a distant band can pull a mark far out, and the centre too.", "Densities of states are of both spins, and are converged to about 5%, except beside narrow peaks and in dips. Those at the Fermi level are averaged over about 0.1 eV, so beside a steep edge they take in its tail.", "The rest of the states lies in shells that aren't named, such as most elements' outer s, or in no orbital, as between the atoms. Most metals' empty p shells aren't projected on, so their neighbours' counts and shares take in part of that weight."], "values": {"filled_shells": {"Pd 4d": {"electrons_per_atom": 9.2, "centre_eV": -3.06, "lower_mark_eV": -5.3, "upper_mark_eV": -1.2}, "B 2p": {"electrons_per_atom": 2.3, "centre_eV": -4.24, "lower_mark_eV": -6.0, "upper_mark_eV": -0.9}, "As 4s": {"electrons_per_atom": 1.6, "centre_eV": -12.06, "lower_mark_eV": -13.0, "upper_mark_eV": -4.0}, "As 4p": {"electrons_per_atom": 3.4, "centre_eV": -5.01, "lower_mark_eV": -6.7, "upper_mark_eV": -1.0}}, "states_at_the_fermi_level_per_eV_per_atom": 0.35, "mean_states_per_eV_per_atom_in_ranges_from_the_fermi_level": {"−1.5 to 0 eV": 0.86, "−0.3 to 0 eV": 0.41, "0 to 0.3 eV": 0.34, "0 to 1.5 eV": 0.35}, "shares_at_the_fermi_level_percent": {"Pd 4d": 57, "As 4p": 20, "B 2p": 7, "As 4s": 4, "the rest": 13}, "states_at_the_fermi_level_per_eV_per_atom_of_its_element": {"Pd 4d": 0.27, "B 2p": 0.26, "As 4s": 0.078, "As 4p": 0.38}}, "structure": {"cell": {"a": 14.373, "b": 4.271, "c": 5.516, "beta": 110.37}, "sites": [["Pd", "4i", 0.0884, 0, 0.401], ["Pd", "4i", 0.1511, 0, 0.9592], ["Pd", "4i", 0.2941, 0, 0.7002], ["Pd", "4i", 0.4768, 0, 0.2108], ["B", "2a", 0, 0, 0], ["As", "4i", 0.3264, 0, 0.3031]], "relaxed_in": "r²SCAN", "starting_structure": "a calculated one from the Alexandria database"}, "ground_state": {"method": "r²SCAN", "program": "our DFT code", "energy_above_hull_meV_per_atom": 87, "magnetic_order": "none"}, "notes_on_the_results": {"notes": ["Within 1.5 eV of the Fermi level the density of states, per eV and atom and averaged over about 0.1 eV, is highest (1.48) at −1.25 eV. Within 1.5 eV of the Fermi level it is lowest (0.22) at +0.45 eV."]}, "run_times": {"this_property": ["Our DFT code, r²SCAN single point with density of states (11 atoms, 567 k-points, 3,328-point k-mesh for the density of states): 2.9 min on 16 vCPUs (Intel Xeon)."]}}